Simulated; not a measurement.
{"formula": "ZnGaAlTe3Se", "space_group": "P1", "property": "effective masses", "method": {"name": "r²SCAN+rVV10 without spin–orbit coupling or phonons, as the bare bands' conductivity masses, averaged over each edge's carriers at 300 K", "program": "The DFT code and BoltzTraP2 26.3.1", "known_error": "In our tests against HSE06 with spin–orbit coupling, r²SCAN's mean masses were 8% off for the electrons of 12 semiconductors and 13% off for the holes of nine, which were mostly too light."}, "notes": ["A carrier's mass is the harmonic mean over directions.", "The distance to the next band is the least at one k-point, among the states within 0.1 eV of the edge.", "Spin–orbit coupling on its heavy atoms can change the masses markedly.", "Coordinates of k are in the reciprocal axes of the conventional cell.", "The remaining notes are on the crystal's structure and ground state.", "The gap in r²SCAN+rVV10 is typically 20 to 30% too narrow, by our tests.", "With spin–orbit coupling a gap in r²SCAN+rVV10 is usually too narrow, so it needn't be nearer the real one than the gap without."], "values": {"electron_mass_mₑ": 0.44, "electron_masses_by_direction_mₑ": {"at 20° from the normal to the ac plane": 0.37, "at 19° from [11−1]": 0.41, "at 6° from [101]": 0.58}, "electron_density_of_states_mass_mₑ": 0.42, "effective_density_of_conduction_states_at_300_K_per_cm3": 6.8e+18, "conduction_bottom_at": "zone-boundary point k = (0, 0, 0.5)", "distance_to_the_next_conduction_band_eV": 0.59, "hole_mass_mₑ": 0.56, "hole_masses_by_direction_mₑ": {"at 27° from [110]": 0.33, "at 17° from [1−1−1]": 0.52, "at 15° from [1−11]": 2.4}, "hole_density_of_states_mass_mₑ": 1.4, "effective_density_of_valence_states_at_300_K_per_cm3": 4.2e+19, "valence_top_at": "Γ", "distance_to_the_next_valence_band_eV": 0.02}, "structure": {"cell": {"a": 5.88, "b": 5.888, "c": 7.097, "alpha": 114.34, "beta": 113.47, "gamma": 90.9}, "sites": [["Zn", "1a", 0, 0, 0], ["Ga", "1a", 0.7545, 0.2795, 0.5137], ["Al", "1a", 0.5208, 0.5218, 0.9972], ["Te", "1a", 0.1401, 0.1224, 0.7361], ["Te", "1a", 0.3795, 0.8783, 0.2717], ["Te", "1a", 0.9107, 0.4169, 0.2707], ["Se", "1a", 0.6247, 0.6392, 0.7482]], "relaxed_in": "r²SCAN+rVV10", "starting_structure": "a calculated one from the Open Quantum Materials Database"}, "ground_state": {"method": "r²SCAN+rVV10", "program": "dft", "energy_above_hull_meV_per_atom": 27, "magnetic_order": "none"}, "run_times": {"this_property": ["r²SCAN+rVV10 single point with band energies, 5 runs (7 atoms, 4×4×4 k-mesh): from 13 s (bands at 272 k-points) to 19 s (bands at 320 k-points) on 16 vCPUs (AMD EPYC), summing to 80 s.", "BoltzTraP2, band interpolation and Boltzmann transport (7 atoms, 5 bands, 683 irreducible k-points): 13 s on 4 vCPUs (Intel Xeon).", "Together these used 22 vCPU-minutes."]}}